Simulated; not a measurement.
{"formula": "Cd2(SO4)(OH)2", "space_group": "C2/c", "property": "Bader charges", "method": {"name": "r²SCAN, with Bader's analysis of the density", "program": "our DFT code", "known_error": "In our tests on over 100 crystals, our DFT code's and VASP's mean charges of an element differed by 0.01 e in the median, and by about 0.3 e at most, in perchlorates, where our DFT code's match a calculation with all the electrons."}, "notes": ["Sites are numbered by element in the order of the structure's list, and are given only where an element's atoms differ by 0.05 e or more.", "A Bader charge is not an oxidation state: in a salt it's usually smaller, and in an alloy it also counts how the atoms share the space.", "Our own script averages the atoms' charges, and gives any maximum of the density on a bond between two like atoms of a non-metal or metalloid to those atoms.", "The remaining notes are on the crystal's structure and ground state.", "The gap in r²SCAN is typically 20 to 30% too narrow, by our tests."], "values": {"mean_charges_e": {"Cd": 1.41, "H": 0.61, "S": 4.07, "O": -1.35}, "charges_of_unlike_sites_e": {"O1": -1.42, "O2": -1.41, "O3": -1.23}, "mean_basin_volumes_Å3": {"Cd": 15.3, "H": 2.2, "S": 3.5, "O": 15.3}}, "structure": {"cell": {"a": 11.602, "b": 7.753, "c": 6.485, "beta": 116.74}, "sites": [["Cd", "8f", 0.2487, 0.0974, 0.1866], ["H", "8f", 0.0904, 0.1398, 0.6931], ["S", "4e", 0, 0.3132, 0.25], ["O", "8f", 0.0417, 0.2056, 0.108], ["O", "8f", 0.1093, 0.4248, 0.4058], ["O", "8f", 0.1816, 0.1335, 0.7995]], "relaxed_in": "r²SCAN", "starting_structure": "a calculated one from the Materials Project"}, "ground_state": {"method": "r²SCAN", "program": "our DFT code", "energy_above_hull_meV_per_atom": 0, "magnetic_order": "none"}, "run_times": {"this_property": ["Our DFT code, r²SCAN single point with Bader charges (22 atoms, 150 k-points): 17 s on 16 vCPUs (AMD EPYC)."]}}